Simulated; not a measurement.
{"formula": "MgZn4O5", "space_group": "P3m1", "property": "self-trapping of a carrier as a small polaron", "of": {"carrier": "hole"}, "method": {"name": "r²SCAN supercell at one k-point, searched from several distortions in PBEsol, with the carrier's self-interaction avoided by taking its energy from an orbital of the distorted, neutral cell and its forces from a run with a twentieth of it", "program": "VASP 6.6.1, with our DFT code for the permittivities", "known_error": "In 34 cases in oxides and halides, of which only three were free holes, it agreed with measurement on whether a carrier traps itself."}, "notes": ["Only a few of the crystal's bonds and sites were distorted, so a trap elsewhere isn't ruled out.", "The remaining notes are on the crystal's structure and ground state.", "The gap of an oxide of Zn, Cd, In or tetravalent Sn in r²SCAN is often half the real one."], "structure": {"cell": {"a": 3.245, "c": 25.895}, "sites": [["Mg", "1a", 0, 0, 0], ["Mg", "1a", 0, 0, 0.1993], ["Zn", "1a", 0, 0, 0.3981], ["Zn", "1a", 0, 0, 0.5985], ["Zn", "1a", 0, 0, 0.799], ["Zn", "1b", "1/3", "2/3", 0.0984], ["Zn", "1b", "1/3", "2/3", 0.2978], ["Zn", "1b", "1/3", "2/3", 0.4983], ["Zn", "1b", "1/3", "2/3", 0.6988], ["Zn", "1b", "1/3", "2/3", 0.8992], ["O", "1a", 0, 0, 0.1229], ["O", "1a", 0, 0, 0.3215], ["O", "1a", 0, 0, 0.522], ["O", "1a", 0, 0, 0.7224], ["O", "1a", 0, 0, 0.9235], ["O", "1b", "1/3", "2/3", 0.0221], ["O", "1b", "1/3", "2/3", 0.2214], ["O", "1b", "1/3", "2/3", 0.4218], ["O", "1b", "1/3", "2/3", 0.6222], ["O", "1b", "1/3", "2/3", 0.8227]], "relaxed_in": "r²SCAN", "starting_structure": "a calculated one from the Materials Project"}, "values": {"trapping_energy_eV": 0.0}, "ground_state": {"method": "r²SCAN", "program": "our DFT code", "energy_above_hull_meV_per_atom": 22, "magnetic_order": "none"}, "notes_on_the_results": {"notes": ["The supercell has 180 atoms, and its images lie 9.7 Å apart. In that cell, at one mean-value k-point, away from Γ, VASP relaxed four starting distortions with PBEsol, in which none bound the hole, and then the likeliest of them with r²SCAN. In r²SCAN, at that k-point, the undistorted cell's highest filled orbital is 63% on O and 38% on Zn, counting only what lies within spheres about the atoms.", "No self-trapped hole was found. From the likeliest starting structure it spread too far to count as localised in both functionals, even when the forces that it exerts on the atoms were artificially increased. So the trapping energy is given as 0. A large polaron, wider than the cell, isn't ruled out.", "A starting distortion around a single atom was calculated for O and Zn, and for no other element. A lower state may have been missed, since the starting structures covered two of the ten sites of O and two of the eight sites of Zn. The valence-band top is mixed with Zn's 3d levels, which r²SCAN puts too high. That favours a free hole, so a hole that would trap itself may have been missed."]}, "run_times": {"this_property": ["Our DFT code, r²SCAN single point (20 atoms, 49 k-points): 9 s on 4 vCPUs (AMD EPYC).", "Our DFT code, r²SCAN DFPT Γ-point phonons, permittivity and Born charges with their ground state (20 atoms, 144 k-points, further k-points of its own for the field's response): 92 s on 16 vCPUs (AMD EPYC).", "pydefect, finite-size charge corrections, 3 runs: 4 to 8 s each on 4 vCPUs, summing to 17 s."]}}